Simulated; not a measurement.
{"title": "Diffusion of Au through NbSi₂, by Nb vacancies", "series": ["Au in silicides, on a metal's site", "Guests in NbSi₂, on the Nb site"], "method": "Plane-wave PAW DFT in our DFT code, in a neutral periodic cell of the ideal crystal, of fixed size, at 0 K, with no zero-point energy or spin–orbit coupling. The learned potential PET-OMat-S 1.0 proposed starting structures, and gives none of the values. r²SCAN relaxed them with quicker settings: a 2×2×2 k-mesh, a smearing of 0.2 eV, coarser grids, larger cores for a host's late metals, and plane waves that fade out around 390 eV. r²SCAN's energies are single points at those structures, on a 5×5×5 mesh (interpolated from a coarser one) with that cutoff at 450 eV and a search for lower electronic and magnetic states, and are extrapolated from a smearing of 0.1 eV to none. PBEsol, RPBE and optB86b-vdW gave single points on the coarse mesh, with spin only where r²SCAN has moments and with those structures stretched to each one's own lattice, and take r²SCAN's correction for the mesh.", "search": "The potential found 13 forms and tried 44 paths between them. r²SCAN then made 15 relaxations, screened the saddles that could matter by single points, and made 10 climbing-image elastic bands, from bent starts. No saddle's vibrations were calculated. The search allows one vacancy, within 5.9 Å of the guest, and at most one host atom on a wrong site, so it leaves out clusters of vacancies. This is diffusion through the perfect lattice, while in a real film grain boundaries are often much faster.", "definitions": "The migration barrier is the highest saddle of the lowest path found on which the guest can travel without end, over the defect's lowest form. The pair has to travel as a whole, so the vacancy must also get round the guest, or leave it and come back. A binding energy is positive where the two attract. The activation energies are the highest saddle over the lone guest on its site, with and without the cost of making the vacancy, and hold at low temperature while few guests are paired. But where a vacancy costs less than the binding energy, most guests on these sites are paired in equilibrium, so the one with equilibrium vacancies counts from the pair, and equals the migration barrier. Clusters aren't allowed for. A guest that prefers another sort of site has to pay that difference too. A removed host atom goes to a reservoir at either of two limits. Each is where the host meets that pure element (body-centred cubic Nb; diamond-cubic Si) or, if that comes first, where the other element's vacancies cost nothing. Each method has its own limits, which are named as in r²SCAN. These are outer bounds, which ignore antisites, the host's other compounds and any that the guest would form. A relaxation volume is by how much the defect would swell the crystal at a fixed shape (which the bulk modulus also assumes), and directions are on the conventional cell's three axes.", "known_errors": "Against measurements, the main method's activation energies with equilibrium vacancies, taken at a pure element's chemical potential or midway between the two and not at these records' narrower limits, were 51% off on average (2.25 eV, and at worst 101% too high, for Mo in MoSi₂) for 10 cases in TiC, ZrC, NbC, NiAl, MoSi₂, TiSi₂, CoSi₂ and TiN, and 9 were too high. That misses our mark for the values. The other functionals erred alike. The cell's size and the search's limits explain a part. The rest, which wasn't tested, is probably that real samples are off stoichiometry, and diffuse by clusters of defects or along boundaries. So diffusion in a real film may be many decades faster. The barrier wasn't checked apart from the other terms. In tests, a final mesh 1.6 times as dense moved 9 barriers by 0.01 eV on average (0.4% of their size, and 0.03 eV at most), and 21 vacancies' formation energies by 0.03 eV on average (1.4% of their size, and 0.13 eV at most). Cells of twice the size moved 14 barriers by 0.09 eV on average (3.0% of their size, and 0.39 eV at most), and 12 vacancies' formation energies by 0.07 eV on average (2.3% of their size, and 0.29 eV at most). VASP in our DFT code's place moved 7 barriers by 0.01 eV on average (0.3% of their size, and 0.02 eV at most), and 4 vacancies' formation energies by 0.01 eV on average (0.3% of their size, and 0.02 eV at most). The search can miss a lower path or form. Of 53 routes that a test searched again, twice as hard and with other potentials, 4 ended with a saddle or a resting form over 0.1 eV lower, and 2 with one that much higher, by up to 23% of the barrier. Binding energies are less sure in proportion. The denser mesh moved 7 of them by 0.03 eV on average (9% of their size, and 0.06 eV at most), and the larger cells moved 10 by 0.04 eV (10%, and 0.14 eV at most).", "doubts": ["Some of these results are doubtful; see the notes after them."], "host": {"name": "NbSi₂", "structure": "CrSi₂ type", "space_group": "P6_222 (180)", "r²SCAN lattice constants, Å": [4.795, 4.795, 6.582], "r²SCAN bulk modulus, GPa": 185, "supercell": "162 sites, at least 13.16 Å from their images", "formation energy, eV per atom": {"r²SCAN": -0.54, "PBEsol": -0.66, "RPBE": -0.53, "optB86b-vdW": -0.53}, "r²SCAN mean Bader charges, e": {"Nb": 0.9, "Si": -0.45}, "r²SCAN chemical potentials, in eV from the pure elements'": {"Nb-rich": {"Nb": 0.0, "Si": -0.8}, "Si-rich": {"Nb": -1.61, "Si": 0.0}}}, "values": {"migration barrier, eV": {"r²SCAN": 5.12, "PBEsol": 5.1, "RPBE": 4.82, "optB86b-vdW": 4.9}, "vacancy's formation energy, eV": {"against pure Nb": {"r²SCAN": 3.97, "PBEsol": 3.84, "RPBE": 3.58, "optB86b-vdW": 3.65}, "Nb-rich": {"r²SCAN": 3.97, "PBEsol": 3.84, "RPBE": 3.58, "optB86b-vdW": 3.65}, "Si-rich": {"r²SCAN": 2.36, "PBEsol": 1.87, "RPBE": 2.0, "optB86b-vdW": 2.05}}, "activation energy with equilibrium vacancies, eV": {"Nb-rich": {"r²SCAN": 8.72, "PBEsol": 8.66, "RPBE": 8.1, "optB86b-vdW": 8.26}, "Si-rich": {"r²SCAN": 7.12, "PBEsol": 6.68, "RPBE": 6.52, "optB86b-vdW": 6.66}}, "binding energy of the lowest pair, eV": {"r²SCAN": 0.36, "PBEsol": 0.28, "RPBE": 0.29, "optB86b-vdW": 0.29}, "activation energy at a fixed concentration of vacancies, eV": {"r²SCAN": 4.75, "PBEsol": 4.81, "RPBE": 4.52, "optB86b-vdW": 4.61}, "r²SCAN binding energy of a pair 4.79 Å apart, partly with the quicker settings, eV": 0.16, "the path's highest hop that moves the guest": {"in which": "the guest moves 2.89 Å", "its top over the lowest pair, eV": {"r²SCAN": 1.14, "PBEsol": 1.27, "RPBE": 1.06, "optB86b-vdW": 1.12}}, "directions": "That barrier is for travel along [0 0 1] or any equivalent. A vacancy that goes further than 5.9 Å from the guest wasn't tried, and might open more directions at that barrier.", "migration barrier in all three dimensions (an upper bound), eV": {"r²SCAN": 5.53, "PBEsol": 5.44, "RPBE": 5.16, "optB86b-vdW": 5.26}, "agreement": "r²SCAN, PBEsol, RPBE and optB86b-vdW put the migration barrier from 4.82 to 5.12 eV, a spread of 6% of r²SCAN's value."}, "rates": {"about": "Each is log₁₀ of a rate in s⁻¹, as ν exp(−E/kT) with that functional's energy. ν is 4.9 THz, the frequency in a sine-shaped well of the limiting hop's r²SCAN height, length and mass. That leaves out the entropy and the number of equivalent hops, which can add two or more decades, and an error of 0.1 eV is 0.75 decades at 400 °C.", "one pair's passages over the highest saddle": {"100 °C": {"r²SCAN": -56.4, "PBEsol": -56.1, "RPBE": -52.4, "optB86b-vdW": -53.4}, "400 °C": {"r²SCAN": -25.6, "PBEsol": -25.5, "RPBE": -23.4, "optB86b-vdW": -24.0}, "800 °C": {"r²SCAN": -11.3, "PBEsol": -11.2, "RPBE": -9.9, "optB86b-vdW": -10.3}}}, "the lowest form, in r²SCAN": {"form": "The guest is on a site of Nb, 0.19 Å from its centre. Empty site: Nb (3.1 Å from the guest).", "guest's nearest atoms' distances, Å": {"Si": [2.59, 2.61, 2.72, 2.73, 2.8, 2.8, 2.81, 2.9, 2.94, 3.12], "Nb": [3.22, 3.24]}, "guest's Bader charge, e": -0.84, "guest's Bader volume, Å³": 20.6, "guest's moment, μB": 0.0, "relaxation volume, Å³": -2.4, "atoms around the guest (x y z from it, Å)": "Si -1.27 -0.74 2.13; Si 1.37 0.48 2.18; Si -1.24 0.49 -2.37; Si -2.36 1.37 -0.02; Si -0.05 2.79 -0.09; Si 1.26 -0.80 -2.37; Si 2.51 1.26 -0.15; Si -2.45 -1.55 -0.16; Si 2.51 -1.54 -0.09; Si 0.03 -3.12 -0.13; Nb 1.21 1.92 -2.29; Nb 1.21 -2.19 2.06; Nb -1.16 -2.20 -2.31"}, "the highest saddle, in r²SCAN": {"on a hop in which": "an atom of Nb moves 3.29 Å", "that atom's nearest atoms' distances, Å": {"Si": [2.45, 2.45, 2.45, 2.54, 2.92, 3.04, 3.05]}, "guest's nearest atoms' distances, Å": {"Si": [2.47, 2.53, 2.54, 2.76, 2.78, 2.87, 2.94, 3.02, 3.02, 3.15], "Nb": [3.05, 3.1]}, "guest's Bader charge, e": -0.94, "guest's Bader volume, Å³": 20.0, "guest's moment, μB": 0.0, "relaxation volume, Å³": 6.3, "atoms around the guest (x y z from it, Å)": "Si 1.23 0.62 2.05; Si -1.10 0.40 -2.24; Si -1.45 -0.64 1.98; Si 2.35 -1.42 -0.25; Si 2.38 1.39 -0.32; Si 1.11 -0.69 -2.56; Si -0.09 2.93 -0.21; Si -0.11 -3.00 -0.28; Si -2.62 -1.45 -0.37; Nb 1.09 -2.10 1.91; Nb -1.36 2.05 1.88; Si -2.73 1.49 -0.49; Nb 1.04 2.04 -2.45"}, "path": {"about": "Energies here are r²SCAN's with the quicker settings, over form A, which is the lowest with the final ones. These hops can be repeated without end, and each round advances the guest by 2.19 Å along [0 0 1] on average.", "forms": {"A": {"energy, eV": 0.0, "form": "The guest is on a site of Nb, 0.19 Å from its centre. Empty site: Nb (3.1 Å from the guest)."}, "B": {"energy, eV": 0.17, "form": "The guest is on a site of Nb, 0.08 Å from its centre. Empty site: Nb (4.9 Å from the guest)."}, "C": {"energy, eV": 0.15, "form": "The guest is on a site of Nb, 0.07 Å from its centre. Empty site: Nb (4.8 Å from the guest)."}, "D": {"energy, eV": 0.21, "form": "The guest is on a site of Nb, 0.05 Å from its centre. Empty site: Nb (4.8 Å from the guest)."}}, "hops": [{"from": "A", "to": "B", "in which": "an atom of Nb moves 3.28 Å", "top, eV": 4.91}, {"from": "B", "to": "C", "in which": "an atom of Nb moves 3.29 Å", "top, eV": 5.14}, {"from": "C", "to": "D", "in which": "an atom of Nb moves 3.31 Å", "top, eV": 4.84}, {"from": "D", "to": "A", "in which": "an atom of Nb moves 3.29 Å", "top, eV": 4.87}, {"from": "A", "to": "A", "in which": "the guest moves 2.89 Å", "top, eV": 1.11}]}, "notes_on_the_results": {"doubts": ["A host atom's hop limits the path, and atoms can take wrong sites well under its top. Cycles with two host atoms on wrong sites weren't tried, so the barrier is an upper bound."]}, "run_times": ["r²SCAN relaxation of the perfect supercell, in our DFT code (162 atoms): 75 s on 16 vCPUs (AMD EPYC).", "r²SCAN single points at the full cutoff, on the fine mesh with a search for lower electronic states, and on the coarse mesh, in our DFT code, 9 runs (161 to 162 atoms): 37 to 64 s each on one H100.", "single points in PBEsol, RPBE, optB86b-vdW, in our DFT code, 4 runs (161 to 162 atoms): 11 to 73 s each on one H100.", "relaxations of a reference crystal or molecule in each functional, in our DFT code, 8 runs (1 to 9 atoms): 4 to 49 s each on 8 vCPUs (AMD EPYC, AMD EPYC 9755, Intel Xeon).", "a search for forms and paths with the learned potential PET-OMat-S 1.0, which only proposes structures (161 atoms): 619 s on 8 vCPUs (AMD EPYC).", "a stretch of the search for the lowest path, which is many r²SCAN relaxations and elastic bands, in our DFT code (161 atoms): 346 s on one H100.", "a search for single sites' forms with the learned potential PET-OMat-S 1.0, which only proposes structures, 2 runs (161 to 162 atoms): 109 to 411 s each on 4 vCPUs (AMD EPYC).", "r²SCAN relaxations of one site, in our DFT code, 2 runs (161 to 162 atoms): 154 to 396 s each on 8 vCPUs (AMD EPYC)."]}